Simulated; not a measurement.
{"formula": "Fe2TiSn", "space_group": "Fm-3m", "property": "surface energy and work function", "of": {"face": "(1 0 0)", "termination": "half a plane of Fe, with TiSn at 1.52 Å beneath it as cut"}, "method": {"name": "r²SCAN on a slab", "program": "dft", "known_error": "In our r²SCAN tests on four faces of Fe and Ni, work functions were 0.25 to 1.0 eV too low, and Fe's mean surface energy matched measurement; other magnets' are untested."}, "notes": ["Those differ slightly, which adds to the error of any difference between the runs, and can by itself fail a check.", "The slab was started in the crystal's magnetic order, and no other was tried at the face.", "The surface stress is rough: in our test on one face of a metal, it went from 0.8 to 1.9 N/m with the mesh and the thickness.", "The moments are sizes, for each element's outermost atoms, however deep those lie. Each is within a sphere whose radius is about 0.4 of its atom's shortest bond, so a change in that bond at the face changes the value by that alone.", "The cut leaves half of one plane on each side, and a face that ends in a whole plane can have very different values.", "The cut breaks 21.0 Fe–Fe (3.03 to 3.08 Å), 21.0 Fe–Sn (2.66 Å), 21.0 Fe–Ti (2.66 Å) and 10.5 Ti–Sn (3.03 Å) bonds per nm², for the two new faces together.", "The slab is bare and stoichiometric. A learned potential (PET-OMat) chose its cut and starting positions, from which r²SCAN relaxed it. A reconstruction may have been missed, and no other thickness was tried.", "The values leave out spin–orbit coupling.", "The remaining notes are on the crystal's structure and ground state.", "r²SCAN puts the magnetic metals Cr, Fe and Co too low in energy beside many of their compounds, so one that has been made can seem unstable, most of all where that element is among its competing phases.", "r²SCAN can give a metal moments that are too large, or that the real one lacks, and can choose the wrong order."], "caution": "The crystal's structure or ground state is in some doubt; see the notes after the results.", "values": {"surface_energy_J_per_m2": 1.81, "work_function_eV": 3.92, "tensile_surface_stress_averaged_over_directions_N_per_m": 1.7, "outer_atoms_move_out_from_slab_middle_A": {"Fe": 0.06}, "moment_within_spheres_of_topmost_atoms_μB": {"Fe": 2.92}, "their_moment_within_spheres_in_the_crystal_μB": {"Fe": 2.19}}, "structure": {"cell": {"a": 6.133}, "sites": [["Fe", "8c", 0.25, 0.25, 0.25], ["Ti", "4a", 0, 0, 0], ["Sn", "4b", 0.5, 0.5, 0.5]], "relaxed_in": "r²SCAN", "starting_structure": "a measured one from the Crystallography Open Database", "slab": {"atoms": 32, "thickness_A": 12.1, "surface_cell": {"a": 4.36, "b": 8.72, "gamma": 90.0}}}, "ground_state": {"method": "r²SCAN", "program": "dft", "energy_above_hull_meV_per_atom": 69, "magnetic_order": "antiferromagnetic"}, "notes_on_the_results": {"notes": ["Another cut of this face gives 1.84 J/m², as the mean of its two sides.", "The remaining notes are on the crystal's structure and ground state.", "In its magnetic order, a distortion strains the crystal by up to 1.1%, which is averaged out in the structure that is given."]}, "run_times": {"this_property": ["The learned potential PET-OMat, first guess at the structure, which DFT may not use (8 atoms): 10 s on 4 vCPUs (AMD EPYC).", "The learned potential PET-OMat, screening and relaxations of candidate slabs, 4 runs (at most 96 atoms): from 39 s (1 face) to 1.9 min (8 faces) on 16 vCPUs, summing to 4.4 min.", "r²SCAN relaxation in a fixed cell (24 atoms, 54 k-points, spin-polarised, cell with vacuum, 5 steps): 49 s on 16 vCPUs (AMD EPYC).", "r²SCAN relaxation in a fixed cell (48 atoms, 27 k-points, spin-polarised, cell with vacuum, 5 steps): 8 s on one H100 GPU.", "r²SCAN single point, 2 runs (spin-polarised): 62 s (16 atoms, 988 k-points) and 70 s (24 atoms, 117 k-points, cell with vacuum) on 16 vCPUs (AMD EPYC).", "r²SCAN single point (8 atoms, 1,755 k-points, spin-polarised): 50 s on 4 vCPUs (AMD EPYC).", "r²SCAN single point (48 atoms, 52 k-points, spin-polarised, cell with vacuum): 8 s on one H100 GPU.", "r²SCAN relaxation in a fixed cell, 2 runs (45 k-points, spin-polarised, cell with vacuum, 6 steps): 3.4 min (32 atoms) and 3.7 min (24 atoms) on 16 vCPUs (Intel Xeon).", "r²SCAN single point, 5 runs (spin-polarised): from 34 s (8 atoms, 1,859 k-points) to 4.9 min (24 atoms, 104 k-points, cell with vacuum) on 16 vCPUs (Intel Xeon), summing to 13 min.", "r²SCAN relaxation in a fixed cell (16 atoms, 81 k-points, spin-polarised, cell with vacuum, 6 steps): 3.6 min on 16 vCPUs (Intel Xeon).", "r²SCAN single point (16 atoms, 169 k-points, spin-polarised, cell with vacuum): 11 min on 16 vCPUs (Intel Xeon).", "Together these used 11 vCPU-hours and 16 s of an H100.", "These runs were for 5 cuts of its faces together."]}}